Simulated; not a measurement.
{"formula": "ScVO4", "space_group": "P2/c", "property": "electronic permittivity and Born charges", "method": {"name": "HSE06 perturbation theory, with the ions held, on the structure from r²SCAN", "program": "our DFT code", "known_error": "In our tests of HSE06 on 19 crystals without moments, the electronic permittivity was typically 2% from the measured one, and at worst 35% too low."}, "notes": ["The indices and the reflectance, at normal incidence, hold well below the gap and above the vibrations, and the polarisability is by Clausius and Mossotti's relation. A single permittivity is a mean over directions, and the single index and the reflectance follow from the mean electronic permittivity. The principal indices are listed lowest first, and the birefringence is their spread.", "Tensors have x along a and y in the plane of a and b, and a Born tensor is that of the atom at its site's listed position, with a row for each direction of the field. An element's sites are numbered in the structure's order.", "The structure's stability wasn't tested in HSE06.", "The remaining notes are on the crystal's structure and ground state.", "In our tests on thirteen oxides of pentavalent V, the gap in r²SCAN was from 13% narrower than the measured one to 30% wider, and more often wider."], "values": {"electronic_permittivity": 5.42, "refractive_index": 2.33, "principal_refractive_indices": [2.233, 2.34, 2.408], "birefringence": 0.175, "reflectance_below_the_gap": 0.159, "electronic_polarisability_Å3_per_formula_unit": 8.71, "electronic_permittivity_tensor": [[5.78, 0, 0.08], [0, 4.99, 0], [0.08, 0, 5.5]], "born_charges_e": [{"site": "Sc", "mean": 4.49, "tensor": [[5.33, 0, 0.19], [0, 3.66, 0], [0.06, 0, 4.48]]}, {"site": "V", "mean": 5.34, "tensor": [[5.59, 0, 0.15], [0, 4.96, 0], [0.43, 0, 5.47]]}, {"site": "O1", "mean": -2.42, "tensor": [[-2.64, -1.18, -1.14], [-1.34, -2.43, -0.5], [-1.25, -0.45, -2.19]]}, {"site": "O2", "mean": -2.5, "tensor": [[-2.83, 0.02, 0.97], [0.12, -1.88, -0.47], [1.01, -0.38, -2.78]]}]}, "structure": {"cell": {"a": 4.75, "b": 5.249, "c": 4.947, "beta": 96.97}, "sites": [["Sc", "2e", 0, 0.2473, 0.25], ["V", "2f", 0.5, 0.6972, 0.25], ["O", "4g", 0.2512, 0.0971, 0.5981], ["O", "4g", 0.2653, 0.4215, -0.0023]], "relaxed_in": "r²SCAN", "starting_structure": "a calculated one from the Open Quantum Materials Database"}, "ground_state": {"method": "r²SCAN", "program": "our DFT code", "energy_above_hull_meV_per_atom": 57, "magnetic_order": "none"}, "repeats": [{"of": "the electrons' response", "report": ["VASP calculated the response to a field from finite fields in HSE06, on the structure from r²SCAN.", "Electronic permittivity ε∞, with the ions held: 4.96 along b, and from 5.45 to 5.75 in the plane of a and c, with a mean of 5.39. Well below the gap and above the vibrations, the mean gives a refractive index of 2.321, and the birefringence is 0.171.", "Born charges in e, as means over directions: Sc +4.49 (principal values +3.65, +4.46 and +5.35), V +5.31 (principal values +4.93, +5.20 and +5.80), O1 −2.41 (principal values −4.44, −1.83 and −0.97), O2 −2.49 (principal values −3.84, −2.06 and −1.56).", "VASP's response to a field is on a fixed k-mesh, and unlike our DFT code's has no test of its own error. We set its finite fields up to 2.5 times as strong as those from which VASP warns of tunnelling."]}], "notes_on_the_results": {"notes": ["The remaining notes are on the crystal's structure and ground state.", "The crystal lies 57 meV per atom above another structure of this formula, a measured one (COD 4501809) in space group I4_1/amd."]}, "run_times": {"this_property": ["Our DFT code, HSE06 single point (12 atoms, 36 k-points): 10 s on 16 vCPUs (AMD EPYC).", "Our DFT code, HSE06 DFPT permittivity and Born charges with their ground state (12 atoms, 36 k-points, further k-points of its own for the field's response): 34 s on 16 vCPUs (AMD EPYC).", "Together these used 12 vCPU-minutes."]}}